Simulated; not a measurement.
{"formula": "KBaRhF6", "space_group": "F-43m", "property": "refractive index and optical absorption", "method": {"name": "r²SCAN by independent particles, moved to HSE06's gap, without excitons, local fields, phonons or spin–orbit coupling", "program": "dft", "known_error": "In our tests on 54 crystals with direct gaps over 1.2 eV, it missed the refractive index measured below the gap by 3% on average, while Abbe numbers were about a quarter too high, and absorption near the edge was often only half the measured."}, "notes": ["If this gap lies between the filled and the empty d levels of Rh, excitations within that shell can absorb light far below it.", "The onsets share the error of HSE06's gap. In our tests on 13 compounds of Ru, Rh or Os without moments, to which it gave under 2.3 eV, HSE06's gap was always wider than the measured one, by 0.35 eV on average.", "The remaining notes are on the crystal's structure and ground state.", "In our tests on compounds of Rh, Ir, Pd, Pt or Au with oxygen or a halogen, the gap in r²SCAN was typically 30 to 50% narrower than HSE06's, which may itself be too wide."], "caution": "Some of these results are doubtful; see the notes after them.", "values": {"refractive_index_at_long_wavelengths": 1.6, "electronic_permittivity": 2.55, "refractive_index_at_589_nm": 1.61, "abbe_number": 64, "onset_of_direct_absorption_at_1_per_μm_eV": 4.93, "onset_above_band_gap_eV": 0.29, "onset_of_direct_absorption_at_10_per_μm_eV": 8.05, "direct_absorption_at_589_nm_per_μm": 0, "efficiency_of_an_ideal_solar_cell_0.5_μm_thick_by_direct_absorption_percent": 0.0}, "structure": {"cell": {"a": 8.145}, "sites": [["K", "4a", 0, 0, 0], ["Ba", "4b", 0.5, 0.5, 0.5], ["Rh", "4c", 0.25, 0.25, 0.25], ["F", "24g", 0.008, 0.25, 0.25]], "relaxed_in": "r²SCAN", "starting_structure": "a calculated one, made by putting other elements into a structure from the Materials Project or the Crystallography Open Database and relaxing it with the learned potential PET-OMat"}, "ground_state": {"method": "r²SCAN", "program": "dft", "energy_above_hull_meV_per_atom": 4, "magnetic_order": "none"}, "notes_on_the_results": {"notes": ["Every transition is moved up by 1.87 eV, which makes the least direct gap 4.64 eV, as in HSE06. That is also its band gap.", "The transition across r²SCAN's least direct gap, at X, is forbidden or nearly so: its Kane energy 2|p|²/m is under 0.01 eV. No transition at that point up to 3.0 eV higher has a mean Kane energy of 1 eV.", "Up to 12 eV, the mean ε₂, smoothed by 0.1 eV, has peaks of 5.6 at 8.4 eV and 4.3 at 9.3 eV.", "Spin–orbit coupling, which is left out, narrows the band gap by 0.09 eV, and may move the onsets by as much."]}, "run_times": {"this_property": ["HSE06 single point (9 atoms, 4×4×4 k-mesh): 9 s on 16 vCPUs (Intel Xeon).", "r²SCAN single point with independent-particle optics (9 atoms, 5×5×5 k-mesh, 78 bands, k·p interpolation between the k-points): 9 s on 4 vCPUs (AMD EPYC).", "r²SCAN single point with independent-particle optics (9 atoms, 5×5×5 k-mesh, 1 k-point for the optics, 26 empty bands): 4 s on 4 vCPUs (AMD EPYC).", "Together these used 3.3 vCPU-minutes."]}}